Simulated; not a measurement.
{"step": "(Cp)* → cyclo[CCHCHCHCH]* + H*", "abbreviations": {"Cp": "cyclopentadienyl, C5H5"}, "face": "CoSi₂(110)", "about": "Part of a network of reactions for the thermal atomic layer deposition of CoSi2 on itself. The slab was cut from the crystal at rev-vdW-DF2's lattice (a = 5.349 Å), and is 7.6 Å thick, with its lowest 60% of atoms held and Co and Si outermost. In rev-vdW-DF2 its surface energy is 16% above that of the lowest face that was tried, (111), at chemical potentials midway between those of the film's equilibria with its two neighbouring solids. In rev-vdW-DF2's tests of this slab with Cl, CO and an adatom, a finer k-mesh than the energies' moved an energy of adsorption by up to 0.03 eV (1.8%), a wider cell (where the site was the same) by 0.02 eV (1.3%), and more held layers by 0.03 eV (1.8%), where the percentages are of those energies' mean size.", "method": "Plane-wave PAW DFT in our DFT code. rev-vdW-DF2 made the structures and vibrations, from starts that learned potentials proposed, and r²SCAN+rVV10, optB88-vdW and RPBE are single points on those structures. optB88-vdW is close kin to rev-vdW-DF2, so their agreement shows little, and RPBE has no dispersion, so it binds large fragments too weakly. A star marks what is adsorbed. Each fragment is alone in its cell on a clean face, where a film that grows is crowded and rough. Energies are electronic, with no zero-point energy unless they say so. The slab is Co30Si60, with its lowest 54 atoms held, in a cell of 1.21 nm² by 25 Å, with a dipole correction. Its k-mesh is 2×2 shifted for structures and 3×3 shifted for energies, which are extrapolated from a Gaussian smearing of 0.2 eV. Each energy had a search for lower electronic states. rev-vdW-DF2's also tested for a magnet, and the other methods have spin only where it found one. Wavenumbers are with the slab held still, so by the reduced mass the stretch of a bond to one of its atoms is too low, by up to about half where that atom is much the lighter. Reactants and products are each at their lowest found, and apart, from runs that aren't among those timed here. Atoms count as bonded within 1.22 times the sum of their covalent radii plus 0.1 Å, and hollows of different stacking aren't told apart.", "search": "The learned potential PET-MAD began 18 scans and 40 guesses with the bonds half made, and refined the lowest, which it also tried at 24 other places. Another learned potential climbed from 32 copies of the lowest tops. DFT tried 4 of the lowest paths, and a lower one may exist. Moves between sites and conformers are taken to be faster than the step. One calculator jumped between all these structures, which is the likely cause of any warning on its trajectory's energy.", "known_errors": ["Against 15 barriers of small molecules on Ru, Rh, Ir and NiAl, derived from measurements (three are those of functionals that match molecular beams, one of them RPBE), the mean absolute error was 0.41 eV (46% of the mean size) in rev-vdW-DF2, 0.50 (55%) in r²SCAN+rVV10, 0.35 (39%) in optB88-vdW and 0.16 (18%) in RPBE. On average rev-vdW-DF2 put the 7 from the gas 0.56 eV (77%) too low, the 5 splittings on the surface 0.29 eV (31%) too low and the 3 recombinations 0.28 eV (22%) too high. In rev-vdW-DF2, 29 differences between them of over 0.2 eV (0.87 on average) were 58% off, and 86% had the right sign. So rev-vdW-DF2 missed our pass mark (0.2 eV and 25%, with differences under 50% off and 85% right in sign). RPBE met it. Trends between faces are barely tested. No measured case had a halogen, a precursor or a large ligand, or was on Mo or a silicide.", "A random 162 steps were searched again on PET-MAD alone, about three times as hard and from another seed. In rev-vdW-DF2 its top was over 0.1 eV lower (about 14% of a typical barrier) in 24, and that much higher in 11. Only 10 of the lower ones were converged saddles that lead to the products, and those were at most 0.5 eV lower.", "As a test of the program alone, VASP made r²SCAN+rVV10 single points on the same structures for 1099 steps of smaller fragments without spin. Its barriers differed from our DFT code's by a mean 0.004 eV (0.6% of their mean size), and by at most 0.03."], "outcome": "The top is a saddle that was converged on DFT's forces, with a negative curvature along its mode. DFT relaxations from its two sides gave the structures before and after it. Those could stop at 0.05 eV/Å, so either may be a shelf and no true minimum.", "top_above_the_reactants_eV": {"rev-vdW-DF2": 1.23, "r²SCAN+rVV10": 1.17, "optB88-vdW": 1.3, "RPBE": 1.41, "range": "0.24 eV, 19% of their mean size (0.13 eV without RPBE)"}, "reaction_energy_eV": {"rev-vdW-DF2": 0.38, "r²SCAN+rVV10": 0.28, "optB88-vdW": 0.4, "RPBE": 0.31, "range": "0.12 eV, 35% of their mean size (0.12 eV without RPBE)", "signs": "agree"}, "rates": {"about": "By transition-state theory, at kT/h over the highest in free energy of the top and the two sides, with no tunnelling, diffusion or count of equivalent paths. Where two fragments meet, a constant is per site, and is to be multiplied by both coverages. The adsorbate's atoms vibrate harmonically on a rigid slab, with imaginary modes and those under 50 cm⁻¹ raised to that, which understates the entropy of what is loosely bound.", "°C": [200, 300, 400], "forward": {"rev-vdW-DF2_zero_point_change_to_the_top_eV": -0.2, "rev-vdW-DF2_prefactor_over_the_top_at_300_°C_per_s": "2.7e+13", "log10_rate_constant_per_s": {"rev-vdW-DF2": [2.4, 4.4, 5.9], "r²SCAN+rVV10": [3.0, 4.9, 6.3], "optB88-vdW": [1.6, 3.8, 5.3], "RPBE": [0.5, 2.8, 4.5], "range": [2.5, 2.1, 1.8], "range_without_RPBE": [1.4, 1.1, 1.0]}}, "backward": {"rev-vdW-DF2_zero_point_change_to_the_top_eV": -0.09, "rev-vdW-DF2_prefactor_over_the_top_at_300_°C_per_s": "2.3e+12", "log10_rate_constant_per_s": {"rev-vdW-DF2": [4.3, 5.7, 6.7], "r²SCAN+rVV10": [3.8, 5.3, 6.4], "optB88-vdW": [3.7, 5.2, 6.3], "RPBE": [1.6, 3.5, 4.9], "range": [2.7, 2.2, 1.8], "range_without_RPBE": [0.6, 0.5, 0.4]}}}, "in_rev-vdW-DF2": {"apart": {"(Cp)*": "C to 1 Co; C to 1 Si (×3); C to 1 Co and 1 Si", "cyclo[CCHCHCHCH]*": "C to 1 Co and 1 Si; C to 1 Co; C to 1 Si", "H*": "H to 1 Co and 1 Si"}, "along_the_path": {"before": {"eV_against_the_top_on_the_structures_mesh": -1.02, "parting_C9–H10_Å": 1.1, "bonded": "C to 1 Si (×4); C to 1 Co"}, "top": {"eV_against_the_top_on_the_structures_mesh": 0.0, "parting_C9–H10_Å": 1.82, "bonded": "C to 1 Si (×4); C to 1 Co; H to 1 Co"}, "after": {"eV_against_the_top_on_the_structures_mesh": -0.39, "parting_C9–H10_Å": 2.72, "bonded": "C to 1 Si (×4); C to 1 Co and 1 Si; H to 1 Co and 1 Si"}}, "at_the_top": {"bonds_to_the_slab_Å": {"C1–Si(s)": [1.97], "C3–Si(s)": [1.97], "C5–Si(s)": [1.97], "C7–Si(s)": [1.97], "C9–Co(s)": [1.85], "H10–Co(s)": [1.51]}, "own_bonds_Å": {"C1–C3": 1.53, "C3–C5": 1.59, "C5–C7": 1.53, "C1–C9": 1.47, "C7–C9": 1.47}, "bader_charge_e": -2.26, "bader_charges_e": {"C1": -0.54, "C3": -0.56, "C5": -0.56, "C7": -0.54, "C9": -0.19}, "work_function_eV": {"clean": 5.09, "with_it": 4.49}, "d_band_centre_of_the_bonded_atoms_when_clean_eV": -1.17, "largest_move_of_a_slab_atom_Å": 0.63, "wavenumbers_cm-1": "731i 152 203 288 289 382 415 451 602 611 700 739 751 831 846 919 936 982 1029 1032 1087 1098 1183 1209 1228 1862 2950 2965 2988 2990", "structure_Å": "C1 0.00 0.00 1.60; H2 0.55 -0.54 2.39; C3 -1.53 -0.11 1.58; H4 -1.92 -0.63 2.47; C5 -2.06 1.40 1.58; H6 -2.70 1.56 2.47; C7 -0.81 2.28 1.60; H8 -0.73 3.04 2.39; C9 0.36 1.41 1.44; H10 2.05 2.07 1.67; Si(s) 0.93 -0.43 -0.08; Si(s) -1.98 -1.21 0.02; Si(s) -3.11 1.96 0.02; Si(s) -0.37 3.21 -0.08; Co(s) 1.66 1.89 0.22"}}, "run_times": ["a search for a fragment's poses with the learned potential PET-MAD (100 atoms): 697 s on 16 vCPUs (AMD EPYC).", "a search for a step's saddles with the learned potential PET-MAD (100 atoms): 930 s on 16 vCPUs (Intel Xeon).", "rev-vdW-DF2 search for a saddle and its ends in our DFT code, with the learned potential PET-MAD choosing the steps, 2 runs (100 atoms): 476 to 1,295 s each on 16 vCPUs (Intel Xeon).", "rev-vdW-DF2 relaxation of a slab in our DFT code (90 atoms): 25 s on 16 vCPUs (AMD EPYC).", "rev-vdW-DF2 single point on a slab in our DFT code, with a search for lower electronic states, 3 runs (90 to 100 atoms): 59 to 598 s each on 16 vCPUs (AMD EPYC, Intel Xeon).", "r²SCAN+rVV10 single point on a slab in our DFT code, with a search for lower electronic states, 2 runs (90 to 100 atoms): 132 to 437 s each on 16 vCPUs (AMD EPYC).", "optB88-vdW single point on a slab in our DFT code, with a search for lower electronic states, 2 runs (90 to 100 atoms): 117 to 154 s each on 16 vCPUs (Intel Xeon).", "RPBE single point on a slab in our DFT code, with a search for lower electronic states, 2 runs (90 to 100 atoms): 38 to 147 s each on 16 vCPUs (AMD EPYC, Intel Xeon).", "searches for saddles and their ends with a learned potential, and not DFT (100 atoms): 31 s on one shared H100.", "rev-vdW-DF2 force constants of an adsorbate by finite differences in our DFT code, 2 runs (100 atoms): 373 to 442 s each on 16 vCPUs (AMD EPYC)."]}